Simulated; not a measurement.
{"step": "CH2C(O)CHCCH* → CH2C(O)CHCC* + H*", "face": "ScSi(010)", "about": "Part of a network of reactions for the thermal atomic layer deposition of ScSi on itself. The slab was cut from the crystal at rev-vdW-DF2's lattice (a = 3.975, b = 9.870, c = 3.658 Å), and is 7.6 Å thick, with its lowest 50% of atoms held and Sc and Si outermost. In rev-vdW-DF2 it had the lowest surface energy of 26 endings of 9 low-index faces that aren't polar, each in its smallest cell, at chemical potentials midway between those of the film's equilibria with its two neighbouring solids. In rev-vdW-DF2's tests of this slab with Cl, CO and an adatom, a finer k-mesh than the energies' moved an energy of adsorption by up to 0.01 eV (0.6%), a wider cell (where the site was the same) by 0.007 eV (0.3%), and more held layers by 0.02 eV (1.1%), where the percentages are of those energies' mean size. Its low work function can bring the program's warning of density in the vacuum, but 7.5 Å more vacuum moved the energies of HN(CH₃)₂, CH₃ and Br by at most 0.001 eV (0.1% of their binding).", "method": "Plane-wave PAW DFT in our DFT code. rev-vdW-DF2 made the structures and vibrations, from starts that learned potentials proposed, and r²SCAN+rVV10, optB88-vdW and RPBE are single points on those structures. optB88-vdW is close kin to rev-vdW-DF2, so their agreement shows little, and RPBE has no dispersion, so it binds large fragments too weakly. A star marks what is adsorbed. Each fragment is alone in its cell on a clean face, where a film that grows is crowded and rough. Energies are electronic, with no zero-point energy unless they say so. The slab is Sc32Si32, with its lowest 32 atoms held, in a cell of 1.16 nm² by 25 Å, with a dipole correction. Its k-mesh is 2×2 shifted for structures and 3×3 for energies, which are extrapolated from a Gaussian smearing of 0.2 eV. Each energy had a search for lower electronic states. rev-vdW-DF2's also tested for a magnet, and the other methods have spin only where it found one. Wavenumbers are with the slab held still, so by the reduced mass the stretch of a bond to one of its atoms is too low, by up to about half where that atom is much the lighter. Reactants and products are each at their lowest found, and apart, from runs that aren't among those timed here. Atoms count as bonded within 1.22 times the sum of their covalent radii plus 0.1 Å, and hollows of different stacking aren't told apart.", "search": "The learned potential PET-MAD began 18 scans and 40 guesses with the bonds half made, and refined the lowest, which it also tried at 24 other places. Another learned potential climbed from 32 copies of the lowest tops. DFT tried 2 of the lowest paths, and a lower one may exist. Moves between sites and conformers are taken to be faster than the step. One calculator jumped between all these structures, which is the likely cause of any warning on its trajectory's energy.", "known_errors": ["Against 15 barriers of small molecules on Ru, Rh, Ir and NiAl, derived from measurements (three are those of functionals that match molecular beams, one of them RPBE), the mean absolute error was 0.41 eV (46% of the mean size) in rev-vdW-DF2, 0.50 (55%) in r²SCAN+rVV10, 0.35 (39%) in optB88-vdW and 0.16 (18%) in RPBE. On average rev-vdW-DF2 put the 7 from the gas 0.56 eV (77%) too low, the 5 splittings on the surface 0.29 eV (31%) too low and the 3 recombinations 0.28 eV (22%) too high. In rev-vdW-DF2, 29 differences between them of over 0.2 eV (0.87 on average) were 58% off, and 86% had the right sign. So rev-vdW-DF2 missed our pass mark (0.2 eV and 25%, with differences under 50% off and 85% right in sign). RPBE met it. Trends between faces are barely tested. No measured case had a halogen, a precursor or a large ligand, or was on Mo or a silicide.", "A random 162 steps were searched again on PET-MAD alone, about three times as hard and from another seed. In rev-vdW-DF2 its top was over 0.1 eV lower (about 14% of a typical barrier) in 24, and that much higher in 11. Only 10 of the lower ones were converged saddles that lead to the products, and those were at most 0.5 eV lower.", "As a test of the program alone, VASP made r²SCAN+rVV10 single points on the same structures for 1099 steps of smaller fragments without spin. Its barriers differed from our DFT code's by a mean 0.004 eV (0.6% of their mean size), and by at most 0.03."], "outcome": "The top is a saddle that was converged on DFT's forces, with a negative curvature along its mode. DFT relaxations from its two sides gave the structures before and after it. Those could stop at 0.05 eV/Å, so either may be a shelf and no true minimum.", "top_above_the_reactants_eV": {"rev-vdW-DF2": 1.1, "r²SCAN+rVV10": 1.13, "optB88-vdW": 1.01, "RPBE": 1.09, "range": "0.12 eV, 11% of their mean size (0.12 eV without RPBE)"}, "reaction_energy_eV": {"rev-vdW-DF2": 0.26, "r²SCAN+rVV10": 0.2, "optB88-vdW": 0.14, "RPBE": 0.19, "range": "0.12 eV, 61% of their mean size (0.12 eV without RPBE)", "signs": "agree"}, "rates": {"about": "By transition-state theory, at kT/h over the highest in free energy of the top and the two sides, with no tunnelling, diffusion or count of equivalent paths. Where two fragments meet, a constant is per site, and is to be multiplied by both coverages. The adsorbate's atoms vibrate harmonically on a rigid slab, with imaginary modes and those under 50 cm⁻¹ raised to that, which understates the entropy of what is loosely bound.", "°C": [200, 300, 400], "forward": {"rev-vdW-DF2_zero_point_change_to_the_top_eV": -0.18, "rev-vdW-DF2_prefactor_over_the_top_at_300_°C_per_s": "2.0e+13", "log10_rate_constant_per_s": {"rev-vdW-DF2": [3.4, 5.2, 6.5], "r²SCAN+rVV10": [3.1, 5.0, 6.3], "optB88-vdW": [4.3, 5.9, 7.1], "RPBE": [3.5, 5.3, 6.5], "range": [1.2, 0.9, 0.8], "range_without_RPBE": [1.2, 0.9, 0.8]}}, "backward": {"rev-vdW-DF2_zero_point_change_to_the_top_eV": -0.02, "rev-vdW-DF2_prefactor_over_the_top_at_300_°C_per_s": "1.7e+13", "log10_rate_constant_per_s": {"rev-vdW-DF2": [4.5, 6.0, 7.2], "r²SCAN+rVV10": [3.6, 5.3, 6.5], "optB88-vdW": [4.0, 5.7, 6.9], "RPBE": [3.8, 5.5, 6.7], "range": [0.9, 0.7, 0.7], "range_without_RPBE": [0.9, 0.7, 0.7]}}}, "in_rev-vdW-DF2": {"apart": {"CH2C(O)CHCCH*": "C to 2 Sc and 1 Si (×2); C to 2 Sc; C to 1 Sc (×2); O to 1 Sc", "CH2C(O)CHCC*": "C to 2 Sc and 1 Si; C to 2 Sc; C to 1 Sc (×2); O to 2 Sc", "H*": "H to 2 Sc"}, "along_the_path": {"before": {"eV_against_the_top_on_the_structures_mesh": -0.8, "parting_C1–H2_Å": 1.13, "bonded": "C to 2 Sc and 1 Si; H to 1 Sc; C to 2 Sc; C to 1 Sc (×2); O to 2 Sc"}, "top": {"eV_against_the_top_on_the_structures_mesh": 0.0, "parting_C1–H2_Å": 1.78, "bonded": "C to 3 Sc and 1 Si; H to 2 Sc; C to 2 Sc; C to 1 Sc (×2); O to 2 Sc"}, "after": {"eV_against_the_top_on_the_structures_mesh": -0.45, "parting_C1–H2_Å": 2.81, "bonded": "C to 2 Sc and 1 Si; H to 2 Sc; C to 2 Sc; C to 1 Sc (×2); O to 2 Sc"}}, "at_the_top": {"bonds_to_the_slab_Å": {"C1–Si(s)": [1.91], "C1–Sc(s)": [2.61, 2.68, 2.78], "H2–Sc(s)": [1.98, 2.21], "C3–Sc(s)": [2.25, 2.52], "C4–Sc(s)": [2.54], "C7–Sc(s)": [2.58], "O10–Sc(s)": [2.19, 2.49]}, "own_bonds_Å": {"C1–C3": 1.38, "C3–C4": 1.4, "C4–C6": 1.46, "C6–C7": 1.41, "C6–O10": 1.34}, "bader_charge_e": -3.01, "bader_charges_e": {"C1": -1.06, "C3": -0.44, "C4": -0.18, "C6": 0.61, "C7": -0.3, "O10": -1.23}, "work_function_eV": {"clean": 2.93, "with_it": 3.55}, "d_band_centre_of_the_bonded_atoms_when_clean_eV": 1.38, "largest_move_of_a_slab_atom_Å": 0.43, "wavenumbers_cm-1": "686i 99 130 192 221 266 279 316 380 418 469 561 595 637 650 669 731 744 891 962 1010 1189 1240 1266 1344 1454 1461 2920 2991 3072", "structure_Å": "C1 0.00 0.00 1.06; H2 -1.42 1.03 1.36; C3 1.00 0.81 1.53; C4 1.14 2.01 2.24; H5 0.34 2.42 2.88; C6 2.43 2.69 2.20; C7 2.56 4.07 2.48; H8 3.56 4.45 2.70; H9 1.74 4.54 3.04; O10 3.47 1.99 1.74; Si(s) -0.02 0.03 -0.84; Sc(s) -0.28 2.52 0.19; Sc(s) -2.60 0.07 0.10; Sc(s) 0.14 -2.44 0.15; Sc(s) 2.70 0.21 0.18; Sc(s) 2.20 5.29 0.23; Sc(s) 4.88 2.66 0.21"}}, "run_times": ["a search for a fragment's poses with the learned potential PET-MAD (74 atoms): 604 s on 16 vCPUs (AMD EPYC).", "a search for a step's saddles with the learned potential PET-MAD (74 atoms): 593 s on 16 vCPUs (Intel Xeon).", "rev-vdW-DF2 search for a saddle and its ends in our DFT code, with the learned potential PET-MAD choosing the steps (74 atoms): 422 s on 16 vCPUs (AMD EPYC).", "rev-vdW-DF2 relaxation of a slab in our DFT code (64 atoms): 66 s on 16 vCPUs (Intel Xeon).", "rev-vdW-DF2 single point on a slab in our DFT code, with a search for lower electronic states, 3 runs (64 to 74 atoms): 26 to 242 s each on 16 vCPUs (AMD EPYC, Intel Xeon).", "r²SCAN+rVV10 single point on a slab in our DFT code, with a search for lower electronic states, 2 runs (64 to 74 atoms): 99 to 110 s each on 16 vCPUs (AMD EPYC).", "optB88-vdW single point on a slab in our DFT code, with a search for lower electronic states, 2 runs (64 to 74 atoms): 34 to 58 s each on 16 vCPUs (AMD EPYC, Intel Xeon).", "RPBE single point on a slab in our DFT code, with a search for lower electronic states, 2 runs (64 to 74 atoms): 41 to 48 s each on 16 vCPUs (Intel Xeon).", "searches for saddles and their ends with a learned potential, and not DFT (74 atoms): 19 s on one shared H100.", "rev-vdW-DF2 force constants of an adsorbate by finite differences in our DFT code, 2 runs (74 atoms): 354 to 384 s each on 16 vCPUs (AMD EPYC)."]}